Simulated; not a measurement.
{"step": "Al(N(CH3)2)(MeCp)* → Al(N(CH3)2)* + (MeCp)*", "abbreviations": {"MeCp": "methylcyclopentadienyl, C6H7"}, "face": "Al₃Sc(111)", "about": "Part of a network of reactions for the thermal atomic layer deposition of Al3Sc on itself. The slab was cut from the crystal at rev-vdW-DF2's lattice (a = 4.094 Å), and is 7.3 Å thick, with its lowest 50% of atoms held and Al and Sc outermost. In rev-vdW-DF2 it had the lowest surface energy of 9 endings of 5 low-index faces that aren't polar, each in its smallest cell, at chemical potentials midway between those of the film's equilibria with its two neighbouring solids. In rev-vdW-DF2's tests of this slab with Cl, CO and an adatom, a finer k-mesh than the energies' moved an energy of adsorption by up to 0.03 eV (2.3%), a wider cell (where the site was the same) by 0.04 eV (2.8%), and more held layers by 0.11 eV (7.6%), where the percentages are of those energies' mean size.", "method": "Plane-wave PAW DFT in our DFT code. rev-vdW-DF2 made the structures and vibrations, from starts that learned potentials proposed, and r²SCAN+rVV10, optB88-vdW and RPBE are single points on those structures. optB88-vdW is close kin to rev-vdW-DF2, so their agreement shows little, and RPBE has no dispersion, so it binds large fragments too weakly. A star marks what is adsorbed. Each fragment is alone in its cell on a clean face, where a film that grows is crowded and rough. Energies are electronic, with no zero-point energy unless they say so. The slab is Al84Sc28, with its lowest 56 atoms held, in a cell of 2.03 nm² by 25 Å, with a dipole correction. Its k-mesh is 2×2 shifted for structures and 2×2 shifted for energies, which are extrapolated from a Gaussian smearing of 0.2 eV. Each energy had a search for lower electronic states. rev-vdW-DF2's also tested for a magnet, and the other methods have spin only where it found one. Wavenumbers are with the slab held still, so by the reduced mass the stretch of a bond to one of its atoms is too low, by up to about half where that atom is much the lighter. Reactants and products are each at their lowest found, and apart, from runs that aren't among those timed here. Atoms count as bonded within 1.22 times the sum of their covalent radii plus 0.1 Å, and hollows of different stacking aren't told apart.", "search": "The learned potential PET-MAD began 32 scans, and refined the lowest, which it also tried at 24 other places. Another learned potential climbed from 32 copies of the lowest tops. DFT tried 4 of the lowest paths, and a lower one may exist. Moves between sites and conformers are taken to be faster than the step. One calculator jumped between all these structures, which is the likely cause of any warning on its trajectory's energy.", "known_errors": ["Against 15 barriers of small molecules on Ru, Rh, Ir and NiAl, derived from measurements (three are those of functionals that match molecular beams, one of them RPBE), the mean absolute error was 0.41 eV (46% of the mean size) in rev-vdW-DF2, 0.50 (55%) in r²SCAN+rVV10, 0.35 (39%) in optB88-vdW and 0.16 (18%) in RPBE. On average rev-vdW-DF2 put the 7 from the gas 0.56 eV (77%) too low, the 5 splittings on the surface 0.29 eV (31%) too low and the 3 recombinations 0.28 eV (22%) too high. In rev-vdW-DF2, 29 differences between them of over 0.2 eV (0.87 on average) were 58% off, and 86% had the right sign. So rev-vdW-DF2 missed our pass mark (0.2 eV and 25%, with differences under 50% off and 85% right in sign). RPBE met it. Trends between faces are barely tested. No measured case had a halogen, a precursor or a large ligand, or was on Mo or a silicide.", "In all 26 whole reactions that were checked against tabulated enthalpies (of metal halides, carbonyls and RuO₄), all four methods put the way from the gaseous precursor to the film too far uphill, by a mean 1.6 to 1.9 eV a molecule (47% to 57% of the mean size). Their spread doesn't show this error, and how it's shared among the steps is unknown.", "A random 162 steps were searched again on PET-MAD alone, about three times as hard and from another seed. In rev-vdW-DF2 its top was over 0.1 eV lower (about 14% of a typical barrier) in 24, and that much higher in 11. Only 10 of the lower ones were converged saddles that lead to the products, and those were at most 0.5 eV lower.", "As a test of the program alone, VASP made r²SCAN+rVV10 single points on the same structures for 1099 steps of smaller fragments without spin. Its barriers differed from our DFT code's by a mean 0.004 eV (0.6% of their mean size), and by at most 0.03."], "outcome": "The top is a saddle that was converged on DFT's forces, with a negative curvature along its mode. DFT relaxations from its two sides gave the structures before and after it. Those could stop at 0.05 eV/Å, so either may be a shelf and no true minimum.", "top_above_the_reactants_eV": {"rev-vdW-DF2": 0.32, "r²SCAN+rVV10": 0.36, "optB88-vdW": 0.3, "RPBE": 0.33, "range": "0.06 eV, 18% of their mean size (0.06 eV without RPBE)"}, "reaction_energy_eV": {"rev-vdW-DF2": -0.25, "r²SCAN+rVV10": -0.25, "optB88-vdW": -0.2, "RPBE": -0.54, "range": "0.34 eV, 110% of their mean size (0.05 eV without RPBE)", "signs": "agree"}, "rates": {"about": "By transition-state theory, at kT/h over the highest in free energy of the top and the two sides, with no tunnelling, diffusion or count of equivalent paths. Where two fragments meet, a constant is per site, and is to be multiplied by both coverages. The adsorbate's atoms vibrate harmonically on a rigid slab, with imaginary modes and those under 50 cm⁻¹ raised to that, which understates the entropy of what is loosely bound.", "°C": [200, 300, 400], "forward": {"rev-vdW-DF2_zero_point_change_to_the_top_eV": -0.01, "rev-vdW-DF2_prefactor_over_the_top_at_300_°C_per_s": "2.7e+12", "log10_rate_constant_per_s": {"rev-vdW-DF2": [9.2, 9.7, 10.2], "r²SCAN+rVV10": [8.7, 9.4, 9.8], "optB88-vdW": [9.3, 9.9, 10.3], "RPBE": [9.0, 9.6, 10.1], "range": [0.6, 0.5, 0.5], "range_without_RPBE": [0.6, 0.5, 0.5]}}, "backward": {"rev-vdW-DF2_zero_point_change_to_the_top_eV": 0.0, "rev-vdW-DF2_prefactor_over_the_top_at_300_°C_per_s": "3.1e+11", "log10_rate_constant_per_s": {"rev-vdW-DF2": [5.5, 6.5, 7.2], "r²SCAN+rVV10": [5.0, 6.1, 6.9], "optB88-vdW": [6.2, 7.1, 7.8], "RPBE": [2.3, 3.9, 5.0], "range": [3.9, 3.2, 2.8], "range_without_RPBE": [1.2, 1.0, 0.9]}}}, "in_rev-vdW-DF2": {"apart": {"Al(N(CH3)2)(MeCp)*": "Al to 3 Al and 1 Sc; N to 1 Al", "Al(N(CH3)2)*": "Al to 3 Al", "(MeCp)*": "C to 1 Sc (×5)"}, "along_the_path": {"before": {"eV_against_the_top_on_the_structures_mesh": -0.06, "parting_Al1–C7_Å": 2.4, "bonded": "Al to 3 Al and 1 Sc; C to 1 Sc (×5); N to 1 Al"}, "top": {"eV_against_the_top_on_the_structures_mesh": 0.0, "parting_Al1–C7_Å": 2.58, "bonded": "Al to 3 Al and 1 Sc; C to 1 Sc (×5)"}, "after": {"eV_against_the_top_on_the_structures_mesh": -0.32, "parting_Al1–C7_Å": 3.41, "bonded": "Al to 3 Al; C to 1 Sc (×5)"}}, "at_the_top": {"bonds_to_the_slab_Å": {"Al1–Al(s)": [2.51, 2.51, 2.74], "Al1–Sc(s)": [2.99], "C6–Sc(s)": [2.6], "C7–Sc(s)": [2.55], "C9–Sc(s)": [2.52], "C11–Sc(s)": [2.51], "C13–Sc(s)": [2.54]}, "own_bonds_Å": {"C2–C6": 1.5, "C6–C7": 1.44, "C7–C9": 1.43, "C9–C11": 1.41, "C6–C13": 1.41, "C11–C13": 1.43, "Al1–N19": 1.84, "C15–N19": 1.46, "N19–C20": 1.46}, "bader_charge_e": "not given, as its basins were doubtful", "work_function_eV": {"clean": 4.43, "with_it": 3.9}, "d_band_centre_of_the_bonded_atoms_when_clean_eV": 1.96, "largest_move_of_a_slab_atom_Å": 0.89, "wavenumbers_cm-1": "42i 49 52 69 87 111 114 146 150 165 194 205 222 243 252 282 289 314 325 369 585 591 595 621 759 779 820 827 860 919 936 958 998 1009 1023 1030 1055 1071 1114 1137 1198 1217 1228 1326 1362 1373 1379 1381 1403 1411 1421 1423 1435 1439 1455 1469 2861 2863 2907 2913 2917 2934 2940 2967 3003 3025 3107 3119 3135", "structure_Å": "Al1 0.00 0.00 1.46; C2 1.56 2.88 3.42; H3 1.68 2.78 4.51; H4 2.09 3.79 3.11; H5 2.07 2.02 2.95; C6 0.11 2.94 3.06; C7 -0.81 1.84 3.08; H8 -0.59 0.87 3.55; C9 -2.13 2.35 2.88; H10 -3.05 1.77 2.92; C11 -2.03 3.75 2.72; H12 -2.86 4.44 2.63; C13 -0.65 4.11 2.81; H14 -0.25 5.12 2.78; C15 -0.44 -2.28 3.20; H16 -0.57 -2.02 4.27; H17 -0.12 -3.34 3.15; H18 -1.43 -2.21 2.72; N19 0.52 -1.41 2.54; C20 1.83 -1.47 3.17; H21 2.25 -2.49 3.13; H22 1.79 -1.16 4.23; H23 2.54 -0.79 2.66; Sc(s) -0.94 2.73 0.70; Al(s) -1.90 -0.02 -0.17; Al(s) 1.53 1.18 -0.15; Al(s) 0.77 -2.17 -0.02"}}, "notes": ["Whatever has over nine atoms other than H is in a wider cell than the rest. Each energy is taken against its own cell's clean slab."], "notes_on_the_results": {"doubts": ["The top moves an atom of the slab by 0.89 Å, so it doesn't simply lie on the face as that was cut."]}, "run_times": ["a search for a fragment's poses with the learned potential PET-MAD (135 atoms): 2,108 s on 16 vCPUs (Intel Xeon).", "a search for a step's saddles with the learned potential PET-MAD (135 atoms): 2,435 s on 16 vCPUs (AMD EPYC).", "rev-vdW-DF2 search for a saddle and its ends in our DFT code, with the learned potential PET-MAD choosing the steps, 2 runs (135 atoms): 754 to 1,339 s each on 16 vCPUs (AMD EPYC, Intel Xeon).", "rev-vdW-DF2 relaxation of a slab in our DFT code (112 atoms): 53 s on 16 vCPUs (AMD EPYC).", "rev-vdW-DF2 single point on a slab in our DFT code, with a search for lower electronic states, 3 runs (112 to 135 atoms): 30 to 437 s each on 16 vCPUs (AMD EPYC, Intel Xeon).", "r²SCAN+rVV10 single point on a slab in our DFT code, with a search for lower electronic states, 2 runs (112 to 135 atoms): 126 to 276 s each on 16 vCPUs (AMD EPYC, Intel Xeon).", "optB88-vdW single point on a slab in our DFT code, with a search for lower electronic states, 2 runs (112 to 135 atoms): 43 to 59 s each on 16 vCPUs (AMD EPYC, Intel Xeon).", "RPBE single point on a slab in our DFT code, with a search for lower electronic states, 2 runs (112 to 135 atoms): 31 to 52 s each on 16 vCPUs (AMD EPYC).", "searches for saddles and their ends with a learned potential, and not DFT (135 atoms): 36 s on one shared H100.", "rev-vdW-DF2 force constants of an adsorbate by finite differences in our DFT code, 4 runs (135 atoms): 962 to 2,681 s each on 16 vCPUs (AMD EPYC, Intel Xeon)."]}